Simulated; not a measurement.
{"formula": "Fe2IrZn", "space_group": "P4/mmm", "property": "electric field gradients and quadrupole couplings", "method": {"name": "r²SCAN", "program": "dft", "known_error": "These runs use the DFT code's usual PAW data, as the ground state did."}, "notes": ["The gradients are for atoms at rest. Vzz is the tensor's principal value of largest size. A coupling is the size of eQVzz/h, for the isotope's tabulated quadrupole moment Q (Stone, IAEA, INDC(NDS)-0833, 2021).", "Spin–orbit coupling is left out, which can move the gradients at and beside Ir. In our tests it moved some heavy elements' by next to nothing, and Bi's in Bi₂Se₃ by over half.", "The gradients are those of the magnetic state, whose order, uneven filling of the orbitals or slight distortion can give a site a gradient or an asymmetry that the structure's symmetry forbids. Where it makes a site's atoms differ, the largest is given. An NQR line leaves out the hyperfine field of that order, which would split it.", "The remaining notes are on the crystal's structure and ground state.", "r²SCAN puts the magnetic metals Cr, Fe and Co too low in energy beside many of their compounds, so one that has been made can seem unstable, most of all where that element is among its competing phases.", "r²SCAN can give a metal moments that are too large, or that the real one lacks, and can choose the wrong order."], "caution": "Some of these results are doubtful; see the notes after them.", "values": {"sites": {"Fe": {"Vzz_1e21_V_per_m2": -4.86, "asymmetry": 0.11}, "Ir": {"Vzz_1e21_V_per_m2": -17.7, "asymmetry": 0.0, "Vzz_axis": "along c", "isotope": "191Ir", "quadrupole_coupling_size_MHz": 349, "highest_NQR_line_MHz": 175}, "Zn": {"Vzz_1e21_V_per_m2": 2.81, "asymmetry": 0.0, "isotope": "67Zn", "quadrupole_coupling_size_MHz": 8.29, "highest_NQR_line_MHz": 2.49}}}, "structure": {"cell": {"a": 3.665, "c": 3.87}, "sites": [["Fe", "2e", 0, 0.5, 0.5], ["Ir", "1a", 0, 0, 0], ["Zn", "1c", 0.5, 0.5, 0]], "relaxed_in": "r²SCAN", "starting_structure": "a calculated one from the Alexandria database"}, "ground_state": {"method": "r²SCAN", "program": "dft", "energy_above_hull_meV_per_atom": 61, "magnetic_order": "ferromagnetic"}, "notes_on_the_results": {"notes": ["By Löwdin's projections in the DFT code, Ir's d orbitals hold 8.33 electrons, and dxy + dx²−y² − (dxz + dyz)/2 − dz² is +0.05, with z along the axis of Vzz. These counts move charge from anions to cations, so they compare only between sites with like neighbours, and to about 0.03 electron. A positive imbalance makes Vzz more positive, but uneven p orbitals, which aren't counted, often outweigh it.", "The gradient at Ir is less sure than the known error says.", "At Fe and Zn, a coarser mesh of k-points may change the gradient by up to a quarter, or by 0.04 × 10²¹ V/m² where it is small."]}, "run_times": {"this_property": ["r²SCAN single point with electric field gradients (4 atoms, 19,360 k-points, spin-polarised): 90 s on 16 vCPUs (Intel Xeon).", "r²SCAN single point with electric field gradients on a coarser k-mesh as a check (4 atoms, 7,260 k-points, spin-polarised): 60 s on 4 vCPUs (Intel Xeon).", "r²SCAN single point (4 atoms, 3,888 k-points, spin-polarised): 69 s on 4 vCPUs (AMD EPYC).", "Together these used 33 vCPU-minutes."]}}